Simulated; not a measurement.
{"material": "amorphous Ge₁₀Te₆₀Se₃₀", "nominal_atomic_percent": {"Ge": 10.0, "Se": 30.0, "Te": 60.0}, "how_its_cells_were_made": "A learned potential (a NEP) cooled 6 melts of about 100 atoms (starting temperature 1200 K) at 0.7 K/ps, under 0.3 GPa, and another, PET-MAD, annealed them. VASP, in r²SCAN+rVV10 without spin, then relaxed each glass's atoms and volume at 0 K. The melts were cooled under a load, which was chosen to bring six trial glasses near their measured densities. So fast a quench leaves more disorder than a real glass has, and the composition may really crystallise or unmix.", "cell": "Number 3 of 6. One cell's values scatter about the glass's.", "atoms_in_the_cell": {"Ge": 10, "Se": 30, "Te": 60}, "structure": {"method": "A learned potential's quench, last relaxed in r²SCAN+rVV10 by our DFT code.", "cubic_cell_side_angstrom": 15.213, "positions_angstrom": {"Ge": [[5.66, 11.56, 5.27], [4.77, 3.35, 4.71], [3.12, 14.73, 9.25], [3.94, 14.97, 5.51], [7.76, 5.46, 4.15], [10.4, 10.58, 5.76], [11.3, 3.26, 14.94], [8.0, 10.39, 7.73], [13.71, 9.46, 5.42], [9.52, 2.77, 2.46]], "Se": [[4.82, 13.41, 10.11], [2.69, 4.54, 5.03], [8.17, 10.08, 10.11], [12.61, 7.35, 5.67], [7.58, 4.25, 10.73], [9.22, 8.67, 6.65], [8.17, 7.36, 2.87], [3.76, 1.08, 7.51], [7.37, 10.7, 3.87], [9.85, 4.31, 4.24], [9.07, 12.3, 6.75], [3.85, 10.63, 4.13], [11.68, 2.04, 1.76], [12.49, 10.93, 6.86], [1.27, 13.46, 8.43], [2.2, 13.39, 5.43], [3.97, 1.31, 3.71], [7.02, 5.75, 6.41], [13.72, 5.72, 2.23], [6.08, 13.9, 5.49], [12.64, 5.06, 14.45], [5.97, 4.43, 2.94], [9.18, 13.4, 1.7], [9.9, 12.24, 13.24], [13.87, 14.18, 5.52], [3.05, 8.14, 10.87], [11.27, 1.61, 13.24], [5.66, 10.54, 7.43], [14.61, 3.67, 12.29], [13.28, 10.51, 3.27]], "Te": [[13.32, 3.82, 8.15], [9.75, 2.17, 8.9], [2.35, 7.21, 2.96], [5.59, 2.66, 11.12], [6.22, 0.85, 0.98], [14.34, 5.76, 4.77], [11.76, 0.64, 7.78], [2.75, 5.1, 7.49], [9.12, 7.72, 10.22], [1.55, 8.17, 12.87], [6.15, 6.42, 10.65], [11.87, 8.43, 9.52], [1.12, 13.43, 3.05], [0.07, 3.76, 2.06], [6.01, 6.27, 13.4], [3.38, 9.02, 14.77], [6.85, 12.73, 0.65], [7.62, 0.4, 8.7], [6.31, 3.34, 6.81], [7.64, 13.46, 12.98], [8.15, 1.19, 14.27], [10.51, 0.88, 5.22], [3.63, 10.9, 10.59], [3.29, 14.13, 14.52], [1.99, 1.18, 0.2], [2.65, 0.97, 11.38], [2.46, 5.01, 1.31], [12.16, 8.61, 0.35], [13.97, 13.55, 0.56], [8.22, 8.89, 13.41], [5.84, 8.61, 3.52], [1.3, 3.31, 10.6], [1.03, 9.92, 5.36], [4.8, 10.91, 13.1], [12.36, 2.83, 11.12], [13.92, 0.26, 10.54], [4.46, 3.93, 13.37], [8.71, 3.89, 0.18], [1.78, 9.22, 7.94], [11.53, 12.4, 9.8], [13.23, 6.64, 11.12], [15.1, 11.51, 14.22], [13.01, 10.06, 13.17], [10.82, 9.82, 3.2], [3.49, 12.65, 1.75], [13.85, 10.8, 10.19], [14.76, 1.33, 4.84], [0.22, 2.17, 7.33], [14.92, 6.0, 9.03], [1.1, 9.04, 1.32], [3.92, 7.6, 7.32], [8.54, 13.47, 10.1], [11.71, 13.83, 4.18], [10.43, 7.11, 14.08], [14.7, 0.61, 14.41], [10.44, 11.5, 0.61], [7.9, 0.9, 3.28], [12.0, 13.98, 11.99], [7.06, 9.89, 0.52], [0.39, 13.07, 10.83]]}}, "density": {"method": "The volume that VASP's r²SCAN+rVV10 gave after the learned potential's quench.", "known_error": "It was about 4% under the measured density in 32 chalcogenide glasses and films.", "g_per_cm3": 5.07}, "thermal_conductivity": {"method": "Calculated by the harmonic theory of Allen and Feldman, in r²SCAN+rVV10 without spin, by our plane-wave PAW DFT code. That relaxed the cell's atoms again at its volume, to 0.003 eV/Å, and found its force constants by perturbation theory, at 300 eV and Γ. They were interpolated to 4×4×4 wavevectors. The long-ranged forces of the Born charges are left out in this cell, where the filled and empty levels at that k-point, which may be a defect's, lie within 0.5 eV, and the levels there are smeared by 0.05 eV. A mode's diffusivity sums its couplings to the others by the heat flux, and we gave that sum's delta function a Gaussian's standard deviation of 0.28 meV, which is four spacings of the lower half of the modes. The modes have Bose–Einstein statistics, and the structure is frozen at every temperature. Anharmonicity, the long free paths of sound waves, any electrons' heat and a film's interfaces are left out.", "known_error": "It usually reads low, and it failed its check on changes. For about 35 chalcogenide glasses and films at room temperature, it gave a median of about 0.75 of the measured value, and 0.6 to 1.15 for eight in ten. Most bulk selenides read about 0.7, as did Ge₂Sb₂Te₅, the best-measured film, while one laboratory's films and two Te-rich glasses mostly read high. It followed the changes among bulk Ge–Ga–Se glasses, but among like tellurides it did worse than assuming none. Other temperatures are unchecked, and many such glasses soften or crystallise below 600 K.", "at_300_k_w_per_m_k": 0.119, "along_x_y_and_z_at_300_k_w_per_m_k": [0.111, 0.127, 0.119], "by_temperature_w_per_m_k": {"100 K": 0.113, "150 K": 0.117, "200 K": 0.118, "250 K": 0.119, "300 K": 0.119, "400 K": 0.12, "500 K": 0.12, "600 K": 0.12}}, "run_times": ["r²SCAN+rVV10 relaxation, perturbation theory and Allen–Feldman sums in our DFT code (100 atoms): 3,395 s on 16 vCPUs (AMD EPYC)."]}